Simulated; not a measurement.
{"formula": "BaMo2F8", "space_group": "Immm", "property": "altermagnetism and spin splitting", "method": {"name": "r²SCAN+U (U = 2.7 eV on Mo)", "program": "dft", "known_error": "Its classing of a given order agreed with a second analysis for all 137 antiferromagnets in our tests, so it is as sure as the calculated order and structure."}, "notes": ["In the calculated order, spins are parallel out to 3.37 Å, and opposed in all of the Mo–Mo pairs at 4.13 Å and in half at 4.80 Å. The real crystal's pattern can be another.", "The remaining notes are on the crystal's structure and ground state.", "The gap in r²SCAN+U may be too narrow, but a U on Mo or W can also open a gap in a crystal that is really a metal.", "r²SCAN+U can choose the wrong magnetic order, or give one to a crystal that really has none."], "caution": "The crystal's structure or ground state is in some doubt; see the notes after the results.", "structure": {"cell": {"a": 4.125, "b": 8.226, "c": 9.511}, "sites": [["Ba", "2a", 0, 0, 0], ["Mo", "4j", 0.5, 0, 0.3227], ["F", "4g", 0, 0.3431, 0], ["F", "4i", 0, 0, 0.3099], ["F", "8l", 0, 0.3472, 0.3434]], "relaxed_in": "r²SCAN+U (U = 2.7 eV on Mo)", "starting_structure": "a calculated one from the Alexandria database"}, "values": {"is_altermagnet": false, "largest_spin_moment_within_a_sphere_μB": 1.69}, "ground_state": {"method": "r²SCAN+U", "program": "dft", "energy_above_hull_meV_per_atom": 43, "magnetic_order": "antiferromagnetic"}, "notes_on_the_results": {"notes": ["It isn't an altermagnet, since a translation takes one spin's atoms to the other's, which makes the two spins' bands the same at every k-point. None of the orders that were searched is one.", "The remaining notes are on the crystal's structure and ground state.", "The crystal's relaxation began in space group C2/m with 11 atoms in the primitive cell, and ended within 0.03 Å of the higher symmetry of space group Immm.", "A U works against bonds between atoms of Mo or W, and favours moments in their place. In this crystal, atoms of Mo or W have moments, and their polyhedra share edges or faces. Not all such neighbours really bond. But if these do, their moments, their couplings and the gap may be false, and a form with shorter bonds may be more stable."]}}